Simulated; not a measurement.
{"formula": "TaRu2", "space_group": "Pnma", "property": "optical response and colour of a metal", "method": {"name": "r²SCAN", "program": "dft", "known_error": "In our tests on 21 metals, its reflectance near 633 nm missed the measured one by 4 percentage points in the median, but by 19 to 28 in copper, TiN and AuAl₂, and in an earlier test by 38 in VN."}, "notes": ["The spectrum is that of independent particles, without local fields or spin–orbit coupling. The free electrons' damping isn't calculated, but taken as 0.1 eV. The transitions between bands are smeared by 0.1 eV, and their lifetimes, which would smooth peaks and dips, are left out.", "A reflectance is a flat surface's at normal incidence, and the colour is that of its mirror reflection in daylight. They and ε are means over polarisations. The film is free-standing and has that mean ε, and the sunlight is AM1.5G. The sphere is far smaller than the wavelength, and a value for a range is a mean over photon energy.", "The lowest plasmon is taken as the first energy at which ε₁ rises through zero with an ε₂ under 2, or under 5 if that zero is sharp. The strongest peak of energy loss can lie far higher. Over 8 eV ε₁ often grazes zero, so the plasmon can be many eV wide, and another zero could have counted. Its energy hasn't been tested against measurement."], "values": {"unscreened_plasma_energy_of_free_electrons_eV": 3.6, "least_unscreened_plasma_energy_over_polarisations_eV": 2.61, "polarisation_of_plasmon_and_onset": "along b", "lowest_plasmon_eV": 11.59, "interband_onset_eV": null, "reflectance_percent": {"450 nm": 57, "550 nm": 58, "633 nm": 57, "650 nm": 57}, "permittivity_at_633_nm": {"ε1": 14, "ε2": 33}, "interband_ε2": {"0.5 eV": 84, "0.75 eV": 53, "1 eV": 42, "1.25 eV": 38, "1.5 eV": 32, "2 eV": 33, "3 eV": 28, "5 eV": 17}, "colour_CIELAB": {"L*": 81, "a*": -1, "b*": 1, "C*": 1}, "sunlight_absorbed_by_an_opaque_piece_percent": 40, "daylight_through_a_10_nm_film_percent": 12, "width_of_hyperbolic_range_eV": 0.0, "absorption_of_a_small_sphere_in_water_um2_per_um3": {"400 to 700 nm": 7.6, "700 to 1350 nm": 3.5}, "mean_interband_ε2_from_800_to_2500_nm": 46}, "structure": {"cell": {"a": 5.366, "b": 4.224, "c": 7.952}, "sites": [["Ta", "4c", 0.1799, 0.25, 0.1042], ["Ru", "4c", 0.0468, 0.25, 0.7726], ["Ru", "4c", 0.1705, 0.25, 0.4394]], "relaxed_in": "r²SCAN", "starting_structure": "a calculated one from the Alexandria database"}, "ground_state": {"method": "r²SCAN", "program": "dft", "energy_above_hull_meV_per_atom": 41, "magnetic_order": "none"}, "notes_on_the_results": {"notes": ["The free electrons' plasma energy is 3.60 eV (4.0 along a, 4.0 along b and 2.6 along c). The plasmon is given for light polarised along b, where the crystal conducts best. That polarisation's ε₁ first rises through zero at 0.79 eV, but with an ε₂ of 47 that is too damped to count as a plasmon. The lowest zero that is sharp, or has little loss, is the plasmon at 11.59 eV.", "For light polarised along b, the ε₂ of the transitions between bands is already over 1 at 0.3 eV, the lowest energy that is looked at, so no onset is given. A clear window, in which it stays under 1 just above the plasmon, is looked for only where the plasmon lies under 5 eV.", "At 633 nm, depending on the polarisation, it reflects 56% along a, 57% along b and 59% along c, a contrast of 3 points.", "The absorption of a small sphere of it in water has no strong, clear peak between 0.5 and 5 eV, but rises to 29 μm² per μm³ by 5 eV. The sphere's plasmon needs ε₁ near −3.5 and a small ε₂.", "From 0.3 eV, the lowest energy that is looked at, to 1.04 eV, ε₁ is negative for one polarisation and positive for another, and that is the widest of several such stretches. But to count as hyperbolic it has to be larger in size than ε₂ in both, and no such range is 0.05 eV wide. Within that stretch it comes nearest at 0.32 eV, where ε is −62 + 164i along a, −85 + 171i along b and 44 + 116i along c."]}, "run_times": {"this_property": ["r²SCAN single point with independent-particle optics (12 atoms, 336 k-points, 168-point k-mesh for the optics, 208 bands, k·p interpolation between the k-points): 2.6 min on 4 vCPUs (AMD EPYC)."]}}